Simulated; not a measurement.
{"kind": "the pinning of a ferroelectric domain wall by a point defect", "material": "PbTiO₃", "phase": "the tetragonal perovskite (P4mm), whose non-polar parent is cubic", "condition": "on its own relaxed lattice", "wall": "head-to-tail 90° wall on (101)", "defect": "Ba in place of Pb, neutral", "site": "at (0, 0, 0) of the non-polar parent's cell", "method": "Plane-wave PAW DFT at 0 K, with no applied field and no zero-point energy, in our DFT code, whose builds are named with the runs below. The main method is r²SCAN+rVV10, on whose forces the structures were relaxed. The periodic cell has 260 sites and two walls, and is 37 Å long. Its vectors are held at the clean cell's for each place. The defect repeats every 9.6 Å along the wall, one to 89 Å², and every energy is for that area. One wall was put at 7 places, 1.4 Å apart. At each, the defect began on its own site, wherever the switching had carried that, and its diffusion wasn't searched. Deep in a domain the defect lies 10.0 Å or more from either wall. Each time DFT relaxed it, the learned potential PET-MAD then relaxed 11 shaken copies, and DFT tried the lowest other forms that it found, and those from the wall's other places, if any. These walls slide easily, so each was held in place by one weighted sum of the polar shifts about it, with steps that PET-MAD proposed, and the barriers are read from those seven energies, which makes them lower bounds. At the lowest place the wall was then let go. The values in r²SCAN, PBEsol, LDA and HSE06 are single points on the main method's structures, which tend to agree better than separate relaxations would. In one test such points' barriers in the LDA and HSE06 changed by 15 mJ/m² with the cell's length, which is more than this wall's whole barrier, so those aren't given. Our DFT code's energies are on a shifted 2×2×1 k-mesh, at a cutoff of 540 eV (510 in HSE06). Its search for lower electronic states was on for each of those points, which were closed shells, without spin.", "numerical_checks": "For 55 cases in AlN, GaN and ZnO, a cell of 1.5 or 2 times the area, with longer columns, changed 54 bindings by 0.012 eV on average (7% of their mean size, and 0.15 eV at most, though some under 0.04 eV rose by half or more), and one by 0.22 eV, or 46% (GaN's N vacancy with a charge of +3, which took another form in the wider cell). But the barrier through the defect, less the clean wall's, fell in 46 of the 47 that have one, on average by about 100% of its mean size, and in nine enough to change its sign. For three defects in PbTiO₃, at 2.25 times the area, those two changes were 27% and 87%. For six at HfO₂'s Pbca wall, at twice the area, they were 7% and 104%, and for a charged vacancy the second changed sign. At another of HfO₂'s (010) walls three bindings fell by 8 to 38%, most for a charged vacancy that had held the wall partway through a step. So barriers, and such bindings, hold only for the cell that is named. Other walls of fluorites, and the niobates, hadn't been compared so. In 16 cases VASP's bindings on the same structures differed by 4% on average. Three times as many shaken copies changed none of 15 defects in AlN, HfO₂ and PbTiO₃ by over 1 meV, but shakes can miss a lower form altogether. Only fluorites can have had such starts, and the method says if they did. ", "series": ["The head-to-tail 90° wall on (101), in PbTiO₃, on its own relaxed lattice, with a defect at (0, 0, 0) of the non-polar parent's cell, in a supercell of 260 sites, changing the defect"], "lab_check": "No measured barrier or binding energy was found, nor any directly measured wall energy, so those are unchecked. The check on walls' widths was missed. In the main method PbTiO₃'s 90° wall has a width 2ξ of 3.5 Å, against 10 to 15 Å imaged at room temperature (65 to 77% less), and its energy of 70 mJ/m² is 40% above an estimate from those images (both as quoted in arXiv:cond-mat/0109257). Its 180° wall on SrTiO₃'s lattice goes from −90% to +90% in 1.4 cells, against 2 to 3 (arXiv:2209.01912). BaTiO₃'s 90° wall couldn't be compared, since its unstrained tetragonal phase is unstable at 0 K. PbTiO₃'s c/a is 1.086 in the main method and 1.167 in plain r²SCAN, against 1.064 at room temperature (2 and 10% more; doi:10.1107/S2052520616005114). Fe paired with an oxygen vacancy pins walls more than Nb does, as the hardening of PZT suggests (PMC5458888).", "frame": "The wall lies in the xy plane, with the domain A above it and B below, and a step moves it upwards, so that B grows. From the non-polar parent, A's cations are shifted against its anions towards +x, and B's towards −x, and at a 90° wall both towards +z as well. A row is a line of atoms along x.", "meanings": "The binding energy is how far the lowest of the wall's places lies below the defect deep in the domain that it prefers. It's about zero or negative for a defect that repels the wall. The highest climb is the largest rise from any place to a later one as the wall passes, where steps beyond those calculated are taken to have the clean barrier.", "binding_energy_eV": {"r²SCAN+rVV10": 0.081, "r²SCAN": 0.081, "PBEsol": 0.067, "LDA": 0.06, "HSE06": 0.074}, "energy_deep_in_B_less_that_deep_in_A_eV": {"r²SCAN+rVV10": 0.0, "r²SCAN": 0.0, "PBEsol": 0.001, "LDA": 0.003, "HSE06": 0.002}, "clean_wall's_barrier_eV": {"r²SCAN+rVV10": 0.043, "r²SCAN": 0.047, "PBEsol": 0.047}, "highest_climb_to_pass_the_defect_upwards_and_downwards_eV": {"r²SCAN+rVV10": [0.124, 0.124], "r²SCAN": [0.128, 0.128], "PBEsol": [0.115, 0.114]}, "as_the_wall_passes": {"states": ["defect deep in A", "wall 4.3 Å below the defect", "wall 2.9 Å below the defect", "wall 1.5 Å below the defect", "wall 0.5 Å below the defect", "wall 1.4 Å above the defect", "wall 2.7 Å above the defect", "wall 4.2 Å above the defect", "defect deep in B"], "energies_eV": {"r²SCAN+rVV10": [0.0, -0.016, -0.008, -0.07, -0.081, -0.045, 0.034, 0.007, 0.0], "r²SCAN": [0.0, -0.015, -0.004, -0.07, -0.081, -0.044, 0.039, 0.007, 0.0], "PBEsol": [0.0, -0.013, 0.004, -0.059, -0.067, -0.033, 0.043, 0.008, 0.001], "LDA": [0.0, -0.009, -0.052, -0.06, -0.021, 0.012, 0.003], "HSE06": [0.0, -0.01, -0.062, -0.074, -0.036, 0.01, 0.002]}}, "in_r²SCAN+rVV10": {"clean_wall_energy_mJ_per_m2": 69, "single_domain": {"lattice_Å": {"a": 3.875, "c": 4.21}, "change_of_polarisation_as_the_wall_passes_by_Berry_phases_µC_per_cm2": 142.2}, "deep_in_A": {"Ba in place of Pb": {"distances_to_the_nearest_counter_ions_Å": [2.73, 2.74, 2.74, 2.75, 2.76, 2.76], "Bader_charge": 1.58}, "furthest_move_of_a_host_atom": "Ti, by 0.06 Å"}, "deep_in_B": {"Ba in place of Pb": {"distances_to_the_nearest_counter_ions_Å": [2.73, 2.74, 2.74, 2.75, 2.76, 2.76], "Bader_charge": 1.58}, "furthest_move_of_a_host_atom": "Ti, by 0.05 Å"}, "at_the_lowest_of_the_wall's_places": {"Ba in place of Pb": {"distances_to_the_nearest_counter_ions_Å": [2.72, 2.75, 2.75, 2.77, 2.77, 2.83], "Bader_charge": 1.57}, "furthest_move_of_a_host_atom": "Pb, by 0.09 Å"}}, "from_the_last_filled_level_to_the_first_empty_one_on_the_k-mesh_deep_in_A_deep_in_B_and_at_the_lowest_place_eV": {"r²SCAN+rVV10": [2.35, 2.35, 2.37], "HSE06": [3.25, 3.25, 3.27], "with_the_walls_and_no_defect": {"r²SCAN+rVV10": 2.36, "HSE06": 3.27}}, "structure_in_r²SCAN+rVV10": {"about": "The atoms within 3.9 Å of the defect at the lowest of the wall's places, in Å from it.", "atoms": ["Ba 0.000 0.000 0.000", "O 0.052 0.000 2.724", "O 1.426 -1.972 1.287", "O 1.426 1.972 1.287", "O -1.482 -1.974 1.259", "O -1.482 1.975 1.259", "O 2.825 0.000 -0.179", "O -1.416 -1.931 -1.555", "O -1.416 1.931 -1.555", "O 1.435 -1.919 -1.597", "O 1.435 1.919 -1.597", "O -2.883 0.000 -0.185", "O 0.106 0.000 -2.997", "Ti -0.090 -1.959 -2.772", "Ti -0.090 1.959 -2.772", "Ti -2.855 -1.950 0.086", "Ti -2.855 1.950 0.086", "Ti 2.887 -1.938 0.093", "Ti 2.887 1.938 0.093", "Ti 0.294 -1.920 2.938", "Ti 0.294 1.920 2.938", "Pb 2.667 0.000 -2.659", "Pb 0.058 -3.883 0.229", "Pb 0.058 3.883 0.229"]}, "run_times": ["r²SCAN+rVV10 relaxation of the unit cell in our DFT code, with starts or steps proposed by the learned potential PET-MAD, and its Berry phases (5 atoms): 31 s on 8 vCPUs (AMD EPYC).", "r²SCAN+rVV10 relaxations and elastic bands of a clean wall in our DFT code, with starts or steps proposed by the learned potential PET-MAD (65 atoms): 1,743 s on 8 vCPUs (AMD EPYC).", "r²SCAN+rVV10 single points in our DFT code, with a search for lower electronic states (65 atoms): 338 s on 8 vCPUs (AMD EPYC).", "r²SCAN+rVV10 relaxations of the clean wall in the defect's cell, in our DFT code, with starts or steps proposed by the learned potential PET-MAD (260 atoms): 1,475 s on 32 vCPUs (AMD EPYC).", "r²SCAN+rVV10 relaxations of the defect with the wall at one place, in our DFT code, with starts or steps proposed by the learned potential PET-MAD, 10 runs (260 atoms): 453 to 3,550 s each on 16 vCPUs (AMD EPYC, AMD EPYC 9755, Intel Xeon).", "r²SCAN+rVV10 relaxations in our DFT code, where the defect's forms at the wall's places differed, from each other's: 17 s on 16 vCPUs (Intel Xeon).", "r²SCAN+rVV10 single points in our DFT code, with a search for lower electronic states, 2 runs (260 atoms): 1,454 to 3,426 s each on 16 vCPUs (AMD EPYC).", "r²SCAN single points in our DFT code, with a search for lower electronic states, 2 runs (260 atoms): 1,357 to 3,299 s each on 16 vCPUs (AMD EPYC).", "PBEsol single points in our DFT code, with a search for lower electronic states, 2 runs (260 atoms): 357 to 875 s each on 16 vCPUs (AMD EPYC).", "LDA single points in our DFT code, with a search for lower electronic states, 2 runs (260 atoms): 306 to 788 s each on 16 vCPUs (AMD EPYC).", "HSE06 single points in our DFT code, with a search for lower electronic states (260 atoms): 188 s on one H200.", "HSE06 single points in our DFT code, with a search for lower electronic states (260 atoms): 369 s on one H100."]}